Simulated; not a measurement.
{"material": "amorphous Hf₅₉La₂₄Al₁₇ oxide", "nominal_atomic_percent": {"Al": 6.08, "Hf": 21.11, "La": 8.59, "O": 64.22}, "how_its_cells_were_made": "The learned potential PET-MAD-S 1.6 cooled 6 melts of about 100 atoms (starting temperature 4200 to 4500 K) at 93 to 99 K/ps, with its pressure corrected to DFT's, to 45% of their starting temperature, and then to 300 K in a few ps. VASP, in r²SCAN+rVV10 without spin, then relaxed each glass's atoms and volume at 0 K. Springs kept the hot anions from pairing. So fast a quench leaves more disorder than a real glass has, and the composition may really crystallise or unmix.", "cell": "Number 2 of 6. One cell's values scatter about the glass's.", "atoms_in_the_cell": {"Al": 6, "Hf": 21, "La": 8, "O": 63}, "structure": {"method": "A learned potential's quench, last relaxed in r²SCAN+rVV10 by our DFT code.", "cubic_cell_side_angstrom": 10.863, "positions_angstrom": {"Al": [[6.72, 3.88, 6.69], [0.73, 8.65, 3.92], [5.68, 10.67, 3.87], [9.81, 3.77, 2.53], [4.51, 4.0, 0.19], [3.29, 4.15, 6.31]], "Hf": [[2.1, 3.39, 1.6], [3.42, 6.84, 10.84], [8.97, 9.0, 1.73], [5.75, 4.62, 3.27], [6.81, 9.56, 10.42], [5.06, 5.44, 8.4], [3.89, 2.0, 4.09], [7.03, 8.16, 7.35], [7.91, 2.55, 4.65], [10.13, 3.32, 10.39], [5.74, 0.4, 7.18], [2.75, 5.95, 3.37], [8.76, 10.23, 4.75], [6.19, 7.84, 2.54], [1.36, 6.15, 8.28], [3.52, 9.75, 8.77], [9.13, 5.13, 7.8], [10.77, 10.23, 10.16], [0.38, 6.62, 1.16], [0.56, 0.67, 2.48], [0.75, 9.89, 7.1]], "La": [[0.38, 3.13, 6.04], [8.98, 1.25, 7.96], [2.44, 2.23, 9.08], [7.57, 5.47, 0.17], [6.84, 1.65, 1.4], [3.39, 9.82, 1.48], [3.9, 7.94, 5.73], [8.93, 6.26, 4.5]], "O": [[5.23, 8.99, 3.93], [9.96, 9.95, 8.34], [2.71, 9.55, 6.83], [7.05, 4.81, 8.25], [3.6, 2.47, 0.61], [0.52, 1.05, 6.98], [8.24, 2.91, 2.68], [7.07, 7.92, 9.26], [3.69, 3.95, 3.32], [4.36, 3.73, 9.32], [10.22, 3.33, 8.38], [7.03, 0.09, 8.86], [10.36, 1.32, 9.97], [1.98, 7.56, 4.37], [9.69, 10.59, 2.86], [7.2, 5.99, 2.73], [9.83, 4.03, 4.25], [4.9, 10.17, 10.37], [4.96, 4.14, 6.78], [2.16, 4.22, 7.66], [2.81, 2.61, 5.66], [1.27, 3.57, 10.64], [1.6, 10.04, 3.31], [10.52, 8.42, 0.44], [6.73, 9.9, 1.68], [0.9, 7.93, 7.81], [5.2, 9.27, 7.53], [4.14, 0.8, 8.24], [7.28, 0.56, 3.91], [6.98, 4.55, 4.97], [5.67, 6.8, 6.87], [10.44, 7.69, 2.9], [5.24, 5.82, 10.38], [2.81, 8.67, 10.32], [4.79, 7.88, 1.13], [8.61, 3.62, 6.51], [3.39, 6.64, 8.57], [8.75, 10.26, 0.12], [1.65, 10.59, 9.0], [1.23, 0.07, 0.79], [2.22, 7.31, 1.74], [1.13, 5.01, 2.58], [4.64, 0.61, 2.68], [8.18, 3.02, 10.76], [1.37, 6.28, 10.3], [4.77, 6.44, 3.45], [7.65, 7.75, 0.93], [6.77, 2.06, 6.57], [4.83, 0.49, 5.3], [2.95, 5.57, 5.4], [9.74, 5.1, 1.38], [5.9, 3.92, 1.32], [3.32, 5.05, 1.06], [9.35, 1.26, 5.3], [5.85, 2.65, 3.86], [9.6, 5.42, 9.69], [8.44, 6.84, 6.71], [7.5, 9.92, 6.31], [2.08, 1.88, 3.08], [10.82, 5.49, 6.82], [10.82, 2.57, 1.75], [10.59, 9.32, 5.28], [8.03, 8.53, 3.67]]}}, "density": {"method": "The volume that VASP's r²SCAN+rVV10 gave after the learned potential's quench.", "known_error": "It was 4% from the measured density (root mean square) in 45 oxide glasses and dense films.", "g_per_cm3": 7.81}, "thermal_conductivity": {"method": "Calculated by the harmonic theory of Allen and Feldman, in r²SCAN+rVV10 without spin, by our plane-wave PAW DFT code. That relaxed the cell's atoms again at its volume, to 0.003 eV/Å, and found its force constants by perturbation theory, at 500 eV and Γ. They were interpolated to 4×4×4 wavevectors, with the long-ranged forces of the Born charges. A mode's diffusivity sums its couplings to the others by the heat flux, and we gave that sum's delta function a Gaussian's standard deviation of 1.1 meV, which is four spacings of the lower half of the modes. The modes have Bose–Einstein statistics, and the structure is frozen at every temperature. Anharmonicity, the long free paths of sound waves, any electrons' heat and a film's interfaces are left out.", "known_error": "It usually reads low, and it failed its check on films. For about 55 bulk oxide glasses at room temperature, it gave a median 0.8 of the measured value, and 0.65 to 1.1 for eight in ten. About a quarter of those were measured as diffusivities, which we multiplied by our own heat capacities. For 19 oxide and nitride films the median was 0.8 too, but that range was 0.5 to 1.6, and it predicted the changes between one laboratory's films no better than assuming none. In–Zn and In–Ga–Zn oxides read 0.45 to 0.75, and no oxide of Hf or Zr could be checked. Other temperatures are nearly unchecked, and the cold values can be much lower still, as Si₃N₄'s was at 100 K.", "at_300_k_w_per_m_k": 0.791, "along_x_y_and_z_at_300_k_w_per_m_k": [0.793, 0.777, 0.801], "by_temperature_w_per_m_k": {"100 K": 0.392, "150 K": 0.54, "200 K": 0.651, "250 K": 0.732, "300 K": 0.791, "400 K": 0.863, "500 K": 0.904, "600 K": 0.928}}, "dielectric_response": {"method": "Perturbation theory in r²SCAN+rVV10 by our DFT code, on a shifted 2×2×2 mesh, with the ions' part from the harmonic modes at Γ. One soft mode can dominate that part in a cell.", "known_error": "These weren't themselves checked against measurements. In 356 oxide cells both constants were a median 2% above those of a method in VASP, whose static constant erred by about 25% against measured oxides. That one was 1.6 to 1.8 times too high for five of nine films with much La or Zr, and only 0.4 to 0.6 of the four highest measured constants, those of Nb₂O₅, SrTa₂O₆, LaLuO₃ and a bismuth borate.", "electronic_dielectric_constant": 4.1, "static_dielectric_constant": 20.2, "mean_born_charges_e": {"Al": 2.83, "Hf": 4.84, "La": 4.25, "O": -2.42}}, "run_times": ["r²SCAN+rVV10 relaxation, perturbation theory with a field and Allen–Feldman sums in our DFT code (98 atoms): 775 s on 16 vCPUs (AMD EPYC)."]}